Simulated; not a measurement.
{"formula": "Y6WBi2", "space_group": "P-62m", "property": "orbital make-up of the electronic states", "method": {"name": "r²SCAN+rVV10, with Löwdin's projections of the states", "program": "our DFT code", "known_error": "In our tests on 61 crystals, our DFT code and VASP agreed within 0.05 eV on a centre and 1 point on a share nine times in ten, but another choice of orbitals often changes a share by 10 to 60% of itself, and typically moves a centre by 0.1 eV, or by 0.3 for an early metal's d and 0.7 for a metal's p."}, "notes": ["Our DFT code projects the states on free atoms' orbitals, made orthogonal by Löwdin's method, and our own script averages over energy, so counts and shares are approximate.", "A shell's centre is the mean energy of the middle 80% of its filled states, over all its element's atoms, and its marks are the means around their 10% and 90% points. Its count includes its share of the bonds, so a formally empty shell has one too.", "Energies are from the Fermi level, and states are counted down to −17 eV. A shell may have gaps between its marks, so its centre is a mean and needn't be a level. Weight in a distant band can pull a mark far out, and the centre too.", "Densities of states are of both spins, and are converged to about 5%, except beside narrow peaks and in dips. Those at the Fermi level are averaged over about 0.1 eV, so beside a steep edge they take in its tail.", "The rest of the states lies in shells that aren't named, such as most elements' outer s, or in no orbital, as between the atoms. Most metals' empty p shells aren't projected on, so their neighbours' counts and shares take in part of that weight.", "The d shell of Y is wide enough to take in part of the neighbours' states, so its weight in the filled states and at the Fermi level can be too high.", "These states are calculated without spin–orbit coupling, which would split Bi 6p and W 5d.", "The remaining notes are on the crystal's structure and ground state.", "The magnetic orders were compared without spin–orbit coupling, which is strong on W, and can change which is lowest."], "caution": "The crystal's structure or ground state is in some doubt; see the notes after the results.", "values": {"filled_shells": {"Y 4d": {"electrons_per_atom": 2.0, "centre_eV": -1.56, "lower_mark_eV": -4.2, "upper_mark_eV": -0.3}, "W 5d": {"electrons_per_atom": 5.1, "centre_eV": -1.25, "lower_mark_eV": -1.8, "upper_mark_eV": -0.7}, "Bi 6s": {"electrons_per_atom": 1.6, "centre_eV": -11.31, "lower_mark_eV": -11.5, "upper_mark_eV": -10.4}, "Bi 6p": {"electrons_per_atom": 3.9, "centre_eV": -2.92, "lower_mark_eV": -4.1, "upper_mark_eV": -1.4}}, "states_at_the_fermi_level_per_eV_per_atom": 0.49, "mean_states_per_eV_per_atom_in_ranges_from_the_fermi_level": {"−1.5 to 0 eV": 1.08, "−0.3 to 0 eV": 0.61, "0 to 0.3 eV": 0.41, "0 to 1.5 eV": 0.88}, "shares_at_the_fermi_level_percent": {"Y 4d": 75, "W 5d": 5, "Bi 6p": 4, "the rest": 16}, "states_at_the_fermi_level_per_eV_per_atom_of_its_element": {"Y 4d": 0.55, "W 5d": 0.23, "Bi 6s": 0.009, "Bi 6p": 0.083}}, "structure": {"cell": {"a": 8.228, "c": 4.406}, "sites": [["Y", "3f", 0.3943, 0, 0], ["Y", "3g", 0.7633, 0, 0.5], ["W", "1a", 0, 0, 0], ["Bi", "2d", "1/3", "2/3", 0.5]], "relaxed_in": "r²SCAN+rVV10", "starting_structure": "a calculated one from the Alexandria database"}, "ground_state": {"method": "r²SCAN+rVV10", "program": "our DFT code", "energy_above_hull_meV_per_atom": 73, "magnetic_order": "ferrimagnetic"}, "notes_on_the_results": {"notes": ["Within 1.5 eV of the Fermi level the density of states, per eV and atom and averaged over about 0.1 eV, is highest (2.07) at −1.35 eV. It stays above half of that from −1.53 to −1.02 eV, which reaches beyond those 1.5 eV. Within 1.5 eV of the Fermi level it is lowest (0.33) at +0.15 eV.", "The remaining notes are on the crystal's structure and ground state.", "DFT often gives a metal weak moments that the real one lacks, so this one's may not be real."]}, "run_times": {"this_property": ["Our DFT code, r²SCAN+rVV10 single point with density of states, 3 runs (9 atoms, 1,215-point k-mesh for the density of states, spin-polarised): from 72 s (200 k-points) to 3.0 min (768 k-points) on 16 vCPUs (AMD EPYC), summing to 6.0 min."]}}